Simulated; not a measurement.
{"formula": "Ru4Rh2Pt3", "space_group": "C2/m", "property": "electric field gradients and quadrupole couplings", "method": {"name": "r²SCAN", "program": "dft", "known_error": "These runs use's own PAW data, which differ from the ground state's."}, "notes": ["The gradients are for atoms at rest. Vzz is the tensor's principal value of largest size. A coupling is the size of eQVzz/h, for the isotope's tabulated quadrupole moment Q (Stone, IAEA, INDC(NDS)-0833, 2021). A site's number counts its element's sites in the structure's order.", "Spin–orbit coupling is left out, which can move the gradients at and beside Pt. In our tests it moved some heavy elements' by next to nothing, and Bi's in Bi₂Se₃ by over half."], "caution": "Some of these results are doubtful; see the notes after them.", "values": {"sites": {"Ru1": {"Vzz_1e21_V_per_m2": -0.81, "asymmetry": 0.93, "isotope": "101Ru", "quadrupole_coupling_size_MHz": 9.06, "highest_NQR_line_MHz": 2.43}, "Ru2": {"Vzz_1e21_V_per_m2": -1.08, "asymmetry": 0.19, "isotope": "101Ru", "quadrupole_coupling_size_MHz": 12.0, "highest_NQR_line_MHz": 3.58}, "Rh": {"Vzz_1e21_V_per_m2": -1.32, "asymmetry": 0.38}, "Pt1": {"Vzz_1e21_V_per_m2": 3.91, "asymmetry": 0.23, "Vzz_axis": "along a"}, "Pt2": {"Vzz_1e21_V_per_m2": -1.57, "asymmetry": 0.65, "Vzz_axis": "at 35° to its shortest bond (to Pt)"}}}, "structure": {"cell": {"a": 11.575, "b": 3.816, "c": 6.074, "beta": 108.5}, "sites": [["Ru", "4i", 0.1177, 0, 0.6752], ["Ru", "4i", 0.3252, 0, 0.0022], ["Rh", "4i", 0.2253, 0, 0.3317], ["Pt", "2a", 0, 0, 0], ["Pt", "4i", 0.4454, 0, 0.6667]], "relaxed_in": "r²SCAN", "starting_structure": "a calculated one from the Alexandria database"}, "ground_state": {"method": "r²SCAN", "program": "dft", "energy_above_hull_meV_per_atom": 24, "magnetic_order": "none"}, "notes_on_the_results": {"notes": ["At Pt2, a coarser mesh of k-points changes the gradient by 6%.", "By Löwdin's projections in the DFT code, Pt1's d orbitals hold 8.87 electrons, and dxy + dx²−y² − (dxz + dyz)/2 − dz² is +0.03, with z along the axis of Vzz; Pt2's d orbitals hold 8.85 electrons, and dxy + dx²−y² − (dxz + dyz)/2 − dz² is 0.00, with z along the axis of Vzz. These counts move charge from anions to cations, so they compare only between sites with like neighbours, and to about 0.03 electron. A positive imbalance makes Vzz more positive, but uneven p orbitals, which aren't counted, often outweigh it.", "The gradient at Pt1 and Pt2 is what is left of large parts that cancel.", "At Ru1, Ru2 and Rh, a coarser mesh of k-points may change the gradient by up to a quarter, or by 0.04 × 10²¹ V/m² where it is small.", "We haven't compared a gradient at Pt1 and Pt2 with measurement, so the known error doesn't cover it.", "Where the asymmetry is near 1, Vzz's sign and axis say little."]}, "run_times": {"this_property": ["r²SCAN single point with electric field gradients (9 atoms, 3,402 k-points): 34 s on 16 vCPUs (Intel Xeon).", "r²SCAN single point with electric field gradients on a coarser k-mesh as a check (9 atoms, 1,617 k-points): 72 s on 4 vCPUs (Intel Xeon).", "r²SCAN single point (9 atoms, 784 k-points): 21 s on 16 vCPUs (AMD EPYC).", "Together these used 19 vCPU-minutes."]}}